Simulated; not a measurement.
{"material": "amorphous Sc₀.₆Ti₀.₄O₁.₇ on 4H-SiC", "family": "amorphous insulators on GaN and silicon carbide", "design": {"channel": "4H-SiC", "host": "Sc", "guest": "Ti", "share": 0.4, "nitrogen": 0}, "what": "one cell of amorphous Sc₀.₆Ti₀.₄O₁.₇", "formula": "Sc24Ti16O68", "method": "Quenched from the melt with the learned potential PET-MAD, which also gave the vibrations, and relaxed with its cell in r²SCAN (our DFT code). The gap with vibrations is from one snapshot, so its difference from the gap at rest is noisy. A gap is at Γ. It passes over one filled level for every 20 anions, and up to as many empty ones that are spread over fewer than ten atoms. The optical permittivity is from r²SCAN in VASP.", "check_against_measurements": {"summary": "Barriers for holes were compared with 18 photoemission values from three groups, mostly of simple oxides on GaN. A change of insulator within one group's values was 0.63 eV off, against 1.03 eV for predicting no change, but among the metal oxides alone it was hardly better than predicting no change. Barriers for electrons failed the same check (1.6 eV off, no better than no change), and oxynitrides, the interface's own dipole and the other properties are unchecked.", "properties": {"barrier for holes": {"bar": "missed, with an error in a change of 0.63 eV, where 0.5 was allowed and predicting no change gives 1.03", "least_change_taken_as_resolved": "0.65 eV"}}, "failed": {"barrier for electrons": "an error in a change of 1.63 eV, against a bar of 0.50 and 1.60 for predicting no change"}}, "known_limit": "Against 12 measured cases on GaN and SiC, ten of this method's conduction edges were within about 0.8 eV, as often high as low. MgO's was about 3 eV too low, and that of an oxide of Al and Ti 1.5 eV too high. So a change in the barrier for electrons between insulators was no better than predicting none.", "caveats": ["By our own rule, a cell is partly crystallised if its cations' strongest Bragg peak is over half a perfect crystal's. Glassy ones have 0.15 to 0.4 of it, and some lie between.", "The hybrid's gaps of these glasses can miss those of real films by about 2 eV either way. Silica's is 9.9 eV against a measured 8.9 (Afanas'ev and Stesmans, 2000), and MgO's barriers on GaN are 2.3 eV for holes and 0.1 for electrons, against a measured 1.2 and 2.8 (Supardan and colleagues, 2019)."], "quench_ps": 14.7, "partly_crystallised": false, "density_g_cm3": 3.464, "optical_permittivity_zz": 4.215, "gap_ev": {"r2scan": 3.727, "hse06": 4.957, "dielectric_dependent_pbe0": 5.602, "dielectric_dependent_pbe0_with_vibrations": 5.269}, "cations": {"Sc": {"anions_around": 5.917, "median_bond_angstrom": 2.115}, "Ti": {"anions_around": 5.312, "median_bond_angstrom": 1.909}}, "largest_force_left_ev_angstrom": 0.041, "structure_from_learned_potential": {"lattice_angstrom": [[11.209, 0.0, 0.0], [0.0, 11.209, 0.0], [0.0, 0.0, 11.209]], "sites_fractional": [["O", 0.1689, 0.9864, 0.6392], ["O", 0.5755, 0.3304, 0.0934], ["Sc", 0.4676, 0.1823, 0.1061], ["O", 0.3475, 0.1232, 0.7658], ["O", 0.0271, 0.9299, 0.4202], ["O", 0.4047, 0.2803, 0.251], ["O", 0.1263, 0.3231, 0.8997], ["O", 0.9098, 0.1639, 0.9614], ["O", 0.8091, 0.8407, 0.3472], ["Sc", 0.8792, 0.0027, 0.5006], ["O", 0.4333, 0.7912, 0.7203], ["Ti", 0.116, 0.7986, 0.3593], ["O", 0.2628, 0.9034, 0.8295], ["Ti", 0.9381, 0.4652, 0.1141], ["O", 0.2264, 0.1656, 0.3192], ["Ti", 0.9164, 0.2683, 0.5502], ["O", 0.023, 0.8522, 0.8697], ["Ti", 0.0673, 0.5017, 0.3969], ["Ti", 0.7032, 0.4871, 0.4871], ["O", 0.9949, 0.6813, 0.4205], ["O", 0.0085, 0.1462, 0.4983], ["O", 0.8012, 0.9511, 0.1257], ["Ti", 0.3007, 0.6306, 0.174], ["Sc", 0.327, 0.755, 0.8994], ["Ti", 0.3967, 0.1887, 0.4086], ["Sc", 0.2917, 0.6085, 0.4551], ["O", 0.0441, 0.5273, 0.7384], ["O", 0.8098, 0.3834, 0.0893], ["Ti", 0.1172, 0.9767, 0.796], ["O", 0.3952, 0.5815, 0.9041], ["Sc", 0.7222, 0.0486, 0.0081], ["Sc", 0.4957, 0.8987, 0.0954], ["Ti", 0.2795, 0.2263, 0.8749], ["Sc", 0.4401, 0.3916, 0.6566], ["Sc", 0.2216, 0.33, 0.207], ["O", 0.2364, 0.7766, 0.469], ["O", 0.5534, 0.2448, 0.6903], ["O", 0.357, 0.7594, 0.0872], ["O", 0.0666, 0.0651, 0.1311], ["Sc", 0.1597, 0.0478, 0.4642], ["O", 0.5498, 0.1304, 0.3991], ["O", 0.1798, 0.666, 0.9357], ["Ti", 0.9906, 0.4073, 0.819], ["Sc", 0.6235, 0.1094, 0.5612], ["O", 0.5618, 0.5823, 0.1372], ["O", 0.317, 0.3704, 0.796], ["O", 0.956, 0.0105, 0.7317], ["Sc", 0.996, 0.6836, 0.9594], ["Sc", 0.5904, 0.8734, 0.8009], ["O", 0.0145, 0.8054, 0.2137], ["Sc", 0.9377, 0.9658, 0.2326], ["O", 0.5855, 0.4683, 0.3753], ["O", 0.8272, 0.4224, 0.8326], ["Sc", 0.3477, 0.9656, 0.6658], ["O", 0.543, 0.7727, 0.9494], ["O", 0.8933, 0.8197, 0.6119], ["O", 0.9603, 0.2746, 0.7117], ["O", 0.8868, 0.631, 0.0919], ["Ti", 0.2241, 0.0547, 0.1919], ["Sc", 0.9904, 0.6466, 0.6041], ["O", 0.1394, 0.5673, 0.5328], ["O", 0.7692, 0.3457, 0.4964], ["O", 0.9534, 0.5081, 0.2727], ["O", 0.8326, 0.0716, 0.3415], ["O", 0.0253, 0.5008, 0.9698], ["O", 0.2069, 0.4395, 0.347], ["Sc", 0.6973, 0.3598, 0.9606], ["Sc", 0.8853, 0.689, 0.268], ["O", 0.8723, 0.6935, 0.8222], ["O", 0.9976, 0.3901, 0.4866], ["O", 0.8236, 0.583, 0.5871], ["O", 0.2829, 0.4788, 0.1016], ["O", 0.3698, 0.0191, 0.1282], ["Sc", 0.6833, 0.9816, 0.2997], ["O", 0.1811, 0.6577, 0.2722], ["Sc", 0.5097, 0.4258, 0.2249], ["Sc", 0.8507, 0.1455, 0.7845], ["O", 0.6865, 0.1904, 0.8817], ["Sc", 0.2262, 0.4921, 0.9223], ["O", 0.7609, 0.9466, 0.8413], ["Sc", 0.7488, 0.5723, 0.7551], ["O", 0.0506, 0.3226, 0.1331], ["O", 0.6051, 0.5088, 0.633], ["O", 0.4026, 0.598, 0.2987], ["O", 0.6008, 0.0646, 0.1455], ["Ti", 0.0573, 0.1962, 0.021], ["O", 0.3864, 0.5648, 0.6041], ["O", 0.5713, 0.8361, 0.2414], ["Ti", 0.5116, 0.6708, 0.6294], ["O", 0.6603, 0.7331, 0.7015], ["O", 0.3921, 0.3082, 0.5099], ["O", 0.2076, 0.9357, 0.2937], ["O", 0.5493, 0.7238, 0.4852], ["Ti", 0.5347, 0.6123, 0.9806], ["O", 0.7943, 0.1413, 0.6092], ["O", 0.441, 0.2276, 0.933], ["Sc", 0.7443, 0.7703, 0.5052], ["O", 0.6941, 0.9506, 0.5058], ["O", 0.739, 0.6276, 0.3775], ["Sc", 0.5746, 0.6707, 0.3061], ["O", 0.6342, 0.5226, 0.8947], ["O", 0.2497, 0.2084, 0.065], ["O", 0.5494, 0.0021, 0.9302], ["Ti", 0.8837, 0.8589, 0.7755], ["O", 0.1403, 0.1081, 0.8862], ["O", 0.3411, 0.0609, 0.5031], ["Ti", 0.5218, 0.1424, 0.8143], ["O", 0.5362, 0.0122, 0.694]]}, "structure_after_r2scan": {"lattice_angstrom": [[11.517, 0.006, 0.084], [0.006, 11.229, 0.297], [0.084, 0.297, 10.88]], "sites_fractional": [["O", 0.1717, 0.0083, 0.6454], ["O", 0.6036, 0.2824, 0.109], ["Sc", 0.4618, 0.1723, 0.105], ["O", 0.3559, 0.1222, 0.7656], ["O", 0.0149, 0.9419, 0.4093], ["O", 0.4049, 0.2874, 0.2426], ["O", 0.1351, 0.3236, 0.8888], ["O", 0.9243, 0.2147, 0.9431], ["O", 0.8102, 0.8341, 0.3395], ["Sc", 0.8713, 0.012, 0.4912], ["O", 0.4346, 0.7923, 0.7215], ["Ti", 0.0968, 0.8065, 0.3611], ["O", 0.2604, 0.9003, 0.8321], ["Ti", 0.9462, 0.4652, 0.1181], ["O", 0.2279, 0.1662, 0.3172], ["Ti", 0.9248, 0.2746, 0.5331], ["O", 0.0218, 0.851, 0.8733], ["Ti", 0.0887, 0.5157, 0.3971], ["Ti", 0.7089, 0.4918, 0.4934], ["O", 0.9856, 0.6878, 0.4257], ["O", 0.0064, 0.1476, 0.4864], ["O", 0.8, 0.9561, 0.1178], ["Ti", 0.2979, 0.6182, 0.2013], ["Sc", 0.3291, 0.7452, 0.8934], ["Ti", 0.3837, 0.2004, 0.4123], ["Sc", 0.2859, 0.66, 0.4817], ["O", 0.032, 0.5144, 0.7279], ["O", 0.8114, 0.3946, 0.1129], ["Ti", 0.1191, 0.9793, 0.8034], ["O", 0.4, 0.5711, 0.9037], ["Sc", 0.6958, 0.0332, 0.0019], ["Sc", 0.4817, 0.8821, 0.1008], ["Ti", 0.286, 0.2261, 0.8733], ["Sc", 0.441, 0.3971, 0.6453], ["Sc", 0.2265, 0.337, 0.2025], ["O", 0.2074, 0.8158, 0.4939], ["O", 0.5541, 0.2467, 0.677], ["O", 0.3429, 0.7409, 0.0924], ["O", 0.0684, 0.071, 0.1253], ["Sc", 0.1584, 0.0381, 0.4613], ["O", 0.5478, 0.1951, 0.3978], ["O", 0.1818, 0.658, 0.8892], ["Ti", 0.986, 0.3942, 0.819], ["Sc", 0.6243, 0.1145, 0.5483], ["O", 0.5328, 0.537, 0.1588], ["O", 0.3253, 0.3705, 0.7901], ["O", 0.9548, 0.0171, 0.7414], ["Sc", 0.0063, 0.6745, 0.9391], ["Sc", 0.5855, 0.8666, 0.8036], ["O", 0.0136, 0.812, 0.2116], ["Sc", 0.9367, 0.975, 0.2215], ["O", 0.5753, 0.4669, 0.4058], ["O", 0.826, 0.4189, 0.8347], ["Sc", 0.3481, 0.968, 0.6688], ["O", 0.5355, 0.7567, 0.9614], ["O", 0.8795, 0.8369, 0.6071], ["O", 0.9547, 0.2765, 0.6998], ["O", 0.8993, 0.6332, 0.0831], ["Ti", 0.2226, 0.059, 0.1867], ["Sc", 0.9806, 0.6504, 0.6118], ["O", 0.143, 0.5817, 0.5389], ["O", 0.7831, 0.3568, 0.478], ["O", 0.9751, 0.5194, 0.2713], ["O", 0.8259, 0.0722, 0.3246], ["O", 0.0265, 0.4927, 0.9646], ["O", 0.2171, 0.4483, 0.3363], ["Sc", 0.7156, 0.347, 0.9759], ["Sc", 0.8873, 0.6868, 0.2611], ["O", 0.8883, 0.6901, 0.8015], ["O", 0.0146, 0.3962, 0.4843], ["O", 0.8154, 0.5922, 0.5898], ["O", 0.2626, 0.4911, 0.0972], ["O", 0.3622, 0.0136, 0.1243], ["Sc", 0.6893, 0.9599, 0.2838], ["O", 0.1805, 0.6692, 0.2995], ["Sc", 0.5639, 0.3562, 0.265], ["Sc", 0.8474, 0.1517, 0.7782], ["O", 0.6913, 0.18, 0.8805], ["Sc", 0.2296, 0.489, 0.9119], ["O", 0.7544, 0.9335, 0.8439], ["Sc", 0.7475, 0.5718, 0.768], ["O", 0.0566, 0.3223, 0.1365], ["O", 0.6073, 0.5088, 0.6499], ["O", 0.3933, 0.6314, 0.332], ["O", 0.5831, 0.0387, 0.1498], ["Ti", 0.0632, 0.2096, 0.0155], ["O", 0.3903, 0.5742, 0.6114], ["O", 0.5781, 0.8104, 0.2327], ["Ti", 0.5203, 0.6653, 0.6396], ["O", 0.6572, 0.7278, 0.7177], ["O", 0.3627, 0.3116, 0.5155], ["O", 0.201, 0.9376, 0.2915], ["O", 0.5654, 0.7186, 0.4908], ["Ti", 0.527, 0.5921, 0.9961], ["O", 0.7907, 0.1425, 0.6002], ["O", 0.4483, 0.2265, 0.9288], ["Sc", 0.7441, 0.77, 0.5], ["O", 0.6846, 0.9555, 0.4854], ["O", 0.7405, 0.6164, 0.3673], ["Sc", 0.567, 0.6439, 0.3095], ["O", 0.6408, 0.5128, 0.9205], ["O", 0.2576, 0.2155, 0.0601], ["O", 0.5375, 0.9902, 0.9284], ["Ti", 0.884, 0.8666, 0.7754], ["O", 0.1493, 0.108, 0.8895], ["O", 0.3493, 0.0569, 0.4964], ["Ti", 0.5206, 0.1412, 0.8045], ["O", 0.5385, 0.013, 0.6883]]}, "run_times": ["r²SCAN and HSE06 on the channel's crystal in our DFT code (8 atoms): 8 s on 16 vCPUs (Intel Xeon).", "melt, quench and vibrations of the glass with PET-MAD, 6 runs (108 atoms): 1,281 to 2,616 s each on 4 vCPUs (AMD EPYC, Intel Xeon).", "r²SCAN relaxation of the glass in our DFT code, 6 runs (108 atoms): 129 to 663 s each on 16 vCPUs (AMD EPYC, Intel Xeon).", "levels of the glass in our DFT code, once with HSE06 and twice with dielectric-dependent PBE0, 6 runs (108 atoms): 391 to 522 s each on 16 vCPUs (AMD EPYC, Intel Xeon).", "melt and quench of the insulator on the channel with PET-MAD, 10 runs (280 atoms): 583 to 1,623 s each on 16 vCPUs (AMD EPYC, Intel Xeon).", "r²SCAN relaxation of the stack in our DFT code, 10 runs (376 atoms): 268 to 751 s each on 16 vCPUs (AMD EPYC, Intel Xeon)."]}